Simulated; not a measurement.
{"formula": "GaPaSnO6", "space_group": "P-31c", "property": "band gap", "method": {"name": "HSE06, without phonons or spin–orbit coupling, but for the values that name the coupling", "program": "dft", "known_error": "In our three tests on gaps that end in an empty f level, HSE06 without spin–orbit coupling lay 0 to 1.1 eV above the measured optical gap."}, "notes": ["HSE06's band edges were sought on its k-mesh, at points where the ground state's bands lie at or near their edges, and where its own levels pointed to a narrower gap. So a place that symmetry doesn't fix is usually taken from those bands, and is only rough.", "The change that spin–orbit coupling makes to the gap is from HSE06 made self-consistent with it.", "Coordinates of k are in the reciprocal axes of the conventional cell.", "The remaining notes are on the crystal's structure and ground state.", "Few compounds of Pa have been made, so a missing competing phase is likelier than usual."], "structure": {"cell": {"a": 5.17, "c": 9.601}, "sites": [["Ga", "2c", "1/3", "2/3", 0.25], ["Pa", "2b", 0, 0, 0], ["Sn", "2d", "2/3", "1/3", 0.25], ["O", "12i", 0.0103, 0.3503, 0.1345]], "relaxed_in": "r²SCAN", "starting_structure": "a calculated one from the Alexandria database"}, "values": {"band_gap_eV": 4.71, "gap_type": "indirect", "valence_top_at": "near k = (0.25, 0, 0)", "conduction_bottom_at": "Γ", "least_direct_gap_eV": 4.85, "least_direct_gap_at": "near k = (0.25, 0, 0)", "band_gap_with_spin_orbit_eV": 4.59, "least_direct_gap_with_spin_orbit_eV": 4.66}, "ground_state": {"method": "r²SCAN", "program": "dft", "energy_above_hull_meV_per_atom": 49, "band_gap_eV": 3.27, "band_gap_with_spin_orbit_eV": 3.08, "magnetic_order": "none"}, "run_times": {"this_property": ["HSE06 single point with band energies, 2 runs (18 atoms, 32 k-points): 33 s (bands at 1 k-point) and 59 s (bands at 2 k-points) on 16 vCPUs (Intel Xeon).", "HSE06+SOC single point with band energies (18 atoms, 32 k-points, bands at 1 k-point): 2.7 min on 32 vCPUs (Intel Xeon).", "Together these used 1.8 vCPU-hours."]}}